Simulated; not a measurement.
{"step": "cyclo[CH(SiCl)CHCHCHCH]* → cyclo[CH(Si)CHCHCHCH]* + Cl*", "face": "TaSi₂(10-12)", "about": "Part of a network of reactions for the thermal atomic layer deposition of TaSi2 on itself. The slab was cut from the crystal at rev-vdW-DF2's lattice (a = 4.800, c = 6.586 Å), and is 7.6 Å thick, with its lowest 52% of atoms held and Si outermost. In rev-vdW-DF2 it had the lowest surface energy of 24 endings of 6 low-index faces that aren't polar, each in its smallest cell, at chemical potentials midway between those of the film's equilibria with its two neighbouring solids. In rev-vdW-DF2's tests of this slab with Cl, CO and an adatom, a finer k-mesh than the energies' moved an energy of adsorption by up to 0.009 eV (0.6%), a wider cell (where the site was the same) by 0.01 eV (0.7%), and more held layers by 0.06 eV (3.8%), where the percentages are of those energies' mean size.", "method": "Plane-wave PAW DFT in our DFT code. rev-vdW-DF2 made the structures and vibrations, from starts that learned potentials proposed, and r²SCAN+rVV10, optB88-vdW and RPBE are single points on those structures. optB88-vdW is close kin to rev-vdW-DF2, so their agreement shows little, and RPBE has no dispersion, so it binds large fragments too weakly. A star marks what is adsorbed. Each fragment is alone in its cell on a clean face, where a film that grows is crowded and rough. Energies are electronic, with no zero-point energy unless they say so. The slab is Ta27Si60, with its lowest 45 atoms held, in a cell of 1.53 nm² by 25 Å, with a dipole correction. Its k-mesh is 2×2 shifted for structures and 3×3 shifted for energies, which are extrapolated from a Gaussian smearing of 0.2 eV. Each energy had a search for lower electronic states. rev-vdW-DF2's also tested for a magnet, and the other methods have spin only where it found one. Wavenumbers are with the slab held still, so by the reduced mass the stretch of a bond to one of its atoms is too low, by up to about half where that atom is much the lighter. Reactants and products are each at their lowest found, and apart, from runs that aren't among those timed here. Atoms count as bonded within 1.22 times the sum of their covalent radii plus 0.1 Å, and hollows of different stacking aren't told apart.", "search": "The learned potential PET-MAD began 18 scans and 40 guesses with the bonds half made, and refined the lowest, which it also tried at 24 other places. Another learned potential climbed from 32 copies of the lowest tops. DFT tried 2 of the lowest paths, and a lower one may exist. Moves between sites and conformers are taken to be faster than the step. One calculator jumped between all these structures, which is the likely cause of any warning on its trajectory's energy.", "known_errors": ["Against 15 barriers of small molecules on Ru, Rh, Ir and NiAl, derived from measurements (three are those of functionals that match molecular beams, one of them RPBE), the mean absolute error was 0.41 eV (46% of the mean size) in rev-vdW-DF2, 0.50 (55%) in r²SCAN+rVV10, 0.35 (39%) in optB88-vdW and 0.16 (18%) in RPBE. On average rev-vdW-DF2 put the 7 from the gas 0.56 eV (77%) too low, the 5 splittings on the surface 0.29 eV (31%) too low and the 3 recombinations 0.28 eV (22%) too high. In rev-vdW-DF2, 29 differences between them of over 0.2 eV (0.87 on average) were 58% off, and 86% had the right sign. So rev-vdW-DF2 missed our pass mark (0.2 eV and 25%, with differences under 50% off and 85% right in sign). RPBE met it. Trends between faces are barely tested. No measured case had a halogen, a precursor or a large ligand, or was on Mo or a silicide.", "A random 162 steps were searched again on PET-MAD alone, about three times as hard and from another seed. In rev-vdW-DF2 its top was over 0.1 eV lower (about 14% of a typical barrier) in 24, and that much higher in 11. Only 10 of the lower ones were converged saddles that lead to the products, and those were at most 0.5 eV lower.", "As a test of the program alone, VASP made r²SCAN+rVV10 single points on the same structures for 1099 steps of smaller fragments without spin. Its barriers differed from our DFT code's by a mean 0.004 eV (0.6% of their mean size), and by at most 0.03."], "outcome": "The top is a saddle that was converged on DFT's forces, with a negative curvature along its mode. DFT relaxations from its two sides gave the structures before and after it. Those could stop at 0.05 eV/Å, so either may be a shelf and no true minimum.", "top_above_the_reactants_eV": {"rev-vdW-DF2": 0.4, "r²SCAN+rVV10": 0.36, "optB88-vdW": 0.44, "RPBE": 0.41, "range": "0.08 eV, 20% of their mean size (0.08 eV without RPBE)"}, "reaction_energy_eV": {"rev-vdW-DF2": -0.5, "r²SCAN+rVV10": -0.53, "optB88-vdW": -0.45, "RPBE": -0.51, "range": "0.08 eV, 16% of their mean size (0.08 eV without RPBE)", "signs": "agree"}, "rates": {"about": "By transition-state theory, at kT/h over the highest in free energy of the top and the two sides, with no tunnelling, diffusion or count of equivalent paths. Where two fragments meet, a constant is per site, and is to be multiplied by both coverages. The adsorbate's atoms vibrate harmonically on a rigid slab, with imaginary modes and those under 50 cm⁻¹ raised to that, which understates the entropy of what is loosely bound.", "°C": [200, 300, 400], "forward": {"rev-vdW-DF2_zero_point_change_to_the_top_eV": -0.02, "rev-vdW-DF2_prefactor_over_the_top_at_300_°C_per_s": "2.0e+12", "log10_rate_constant_per_s": {"rev-vdW-DF2": [8.2, 8.9, 9.4], "r²SCAN+rVV10": [8.6, 9.3, 9.7], "optB88-vdW": [7.8, 8.6, 9.1], "RPBE": [8.1, 8.9, 9.4], "range": [0.8, 0.7, 0.6], "range_without_RPBE": [0.8, 0.7, 0.6]}}, "backward": {"rev-vdW-DF2_zero_point_change_to_the_top_eV": -0.01, "rev-vdW-DF2_prefactor_over_the_top_at_300_°C_per_s": "4.0e+12", "log10_rate_constant_per_s": {"rev-vdW-DF2": [3.0, 4.7, 5.9], "r²SCAN+rVV10": [3.1, 4.8, 6.0], "optB88-vdW": [3.2, 4.8, 6.0], "RPBE": [2.9, 4.6, 5.8], "range": [0.3, 0.2, 0.2], "range_without_RPBE": [0.2, 0.1, 0.1]}}}, "in_rev-vdW-DF2": {"apart": {"cyclo[CH(SiCl)CHCHCHCH]*": "Si to 1 Si and 2 Ta; C to 1 Si (×2); C to 1 Ta (×2)", "Cl*": "Cl to 1 Si and 1 Ta", "cyclo[CH(Si)CHCHCHCH]*": "Si to 3 Si and 2 Ta; C to 1 Si (×2)"}, "along_the_path": {"before": {"eV_against_the_top_on_the_structures_mesh": -0.38, "parting_Cl1–Si2_Å": 2.16, "bonded": "Si to 1 Si and 2 Ta; C to 1 Si (×2); C to 1 Ta (×2)"}, "top": {"eV_against_the_top_on_the_structures_mesh": 0.0, "parting_Cl1–Si2_Å": 3.03, "bonded": "Cl to 1 Si; Si to 3 Si and 2 Ta; C to 1 Si (×2)"}, "after": {"eV_against_the_top_on_the_structures_mesh": -0.39, "parting_Cl1–Si2_Å": 3.84, "bonded": "Cl to 1 Si and 1 Ta; Si to 3 Si and 2 Ta; C to 1 Si (×2)"}}, "at_the_top": {"bonds_to_the_slab_Å": {"Cl1–Si(s)": [2.18], "Si2–Ta(s)": [2.51, 2.57], "Si2–Si(s)": [2.6, 2.75, 2.88], "C5–Si(s)": [1.97], "C11–Si(s)": [1.95]}, "own_bonds_Å": {"Si2–C3": 1.94, "C3–C5": 1.54, "C5–C7": 1.5, "C7–C9": 1.37, "C3–C11": 1.55, "C9–C11": 1.5}, "bader_charge_e": -1.99, "bader_charges_e": {"Cl1": -0.72, "Si2": 0.46, "C3": -0.58, "C5": -0.55, "C7": -0.13, "C9": -0.13, "C11": -0.58}, "work_function_eV": {"clean": 4.94, "with_it": 4.53}, "d_band_centre_of_the_bonded_atoms_when_clean_eV": 0.62, "largest_move_of_a_slab_atom_Å": 0.26, "wavenumbers_cm-1": "55i 65 134 138 204 226 246 275 288 324 370 498 590 641 714 729 756 853 864 899 951 959 982 1005 1050 1076 1136 1213 1222 1294 1498 2965 2979 2990 3098 3117", "structure_Å": "Cl1 0.00 0.00 2.18; Si2 -2.34 -1.38 0.84; C3 -3.75 -1.90 2.07; H4 -3.56 -1.63 3.12; C5 -3.92 -3.43 1.86; H6 -3.46 -4.05 2.64; C7 -5.40 -3.62 1.66; H8 -5.89 -4.59 1.74; C9 -6.03 -2.42 1.44; H10 -7.10 -2.28 1.32; C11 -5.06 -1.28 1.51; H12 -5.41 -0.41 2.09; Si(s) -0.08 -0.38 0.03; Ta(s) -2.44 0.18 -1.21; Ta(s) -1.02 -2.75 -0.80; Si(s) -4.75 -0.73 -0.33; Si(s) -3.31 -3.99 0.08"}}, "run_times": ["a search for a fragment's poses with the learned potential PET-MAD (99 atoms): 662 s on 16 vCPUs (AMD EPYC).", "a search for a step's saddles with the learned potential PET-MAD (99 atoms): 736 s on 16 vCPUs (Intel Xeon).", "rev-vdW-DF2 search for a saddle and its ends in our DFT code, with the learned potential PET-MAD choosing the steps (99 atoms): 820 s on 16 vCPUs (AMD EPYC).", "rev-vdW-DF2 relaxation of a slab in our DFT code (87 atoms): 36 s on 16 vCPUs (AMD EPYC).", "rev-vdW-DF2 single point on a slab in our DFT code, with a search for lower electronic states, 3 runs (87 to 99 atoms): 24 to 328 s each on 16 vCPUs (AMD EPYC).", "r²SCAN+rVV10 single point on a slab in our DFT code, with a search for lower electronic states, 2 runs (87 to 99 atoms): 135 to 312 s each on 16 vCPUs (AMD EPYC).", "optB88-vdW single point on a slab in our DFT code, with a search for lower electronic states, 2 runs (87 to 99 atoms): 43 to 95 s each on 16 vCPUs (AMD EPYC).", "RPBE single point on a slab in our DFT code, with a search for lower electronic states, 2 runs (87 to 99 atoms): 48 to 89 s each on 16 vCPUs (AMD EPYC).", "searches for saddles and their ends with a learned potential, and not DFT (99 atoms): 22 s on one shared H100.", "rev-vdW-DF2 force constants of an adsorbate by finite differences in our DFT code, 2 runs (99 atoms): 1,010 to 1,281 s each on 16 vCPUs (Intel Xeon)."]}